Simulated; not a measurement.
{"formula": "Be2GeSiP4", "space_group": "I-4", "property": "lattice thermal conductivity", "of": {"temperature_K": 600}, "method": {"name": "the phonons' Boltzmann equation with three-phonon, four-phonon and isotope scattering, and wave-like tunnelling between branches, on forces from r²SCAN", "program": "The DFT code, phono3py 4.13 and FourPhonon 1.3, with our own scripts for the force constants", "known_error": "In our test of r²SCAN near 300 K on 44 crystals that are bonded in three dimensions, it lay typically 13% above single crystals' measured values and 50% above polycrystals', and one in ten was off by a factor of 2."}, "notes": ["Ge and Si are ordered here on sites with like surroundings, over which a real sample may mix them at random. The conductivity is the ordered model's. Scattering by disorder is left out, so the disordered alloy's may be several times lower, above all where it mixes unlike masses.", "The conductivity is a mean over directions, for the perfect lattice as it is at 0 K, whether or not that survives to this temperature.", "The force constants were fitted to the forces in 178 randomly displaced supercells, with Born charges found by perturbation theory with r²SCAN.", "The strongest bonds set the cubic forces' share, which says little of a loosely held atom.", "The carriers' medians are weighted by the heat that each mode carries, and that of the free path needn't be the product of the other two. These medians follow whichever modes still carry the heat, so more scattering can raise them.", "Branches are counted from the lowest at each wavevector.", "The phonons' mesh has 1,210 wavevectors, and a listed mode's share of the heat is that of all its equivalent wavevectors together. The modes nearest Γ also stand for the longer waves that the mesh misses, so their shares, and those of the lowest frequencies, depend on the mesh.", "The grains' walls are taken to scatter every phonon. The values by axis within one grain have the bulk crystal's tunnelling.", "Wavevectors q are in the reciprocal axes of the conventional cell."], "values": {"conductivity_W_per_m_K": 33, "conductivity_by_axis_W_per_m_K": {"a": 34, "b": 34, "c": 32}, "isotopically_pure_conductivity_W_per_m_K": 35, "conductivity_in_100_nm_grains_W_per_m_K": 12, "conductivity_by_axis_within_one_100_nm_grain_W_per_m_K": {"a": 12, "b": 12, "c": 11}, "frequency_below_which_heat_is_carried_in_100_nm_grains_cm-1": {"50%": 113, "90%": 247}, "percent_of_heat_by_the_lowest_three_branches_in_100_nm_grains": 67, "lattice_thermal_diffusivity_mm2_per_s": 15, "isochoric_heat_capacity_MJ_per_m3_K": 2.26, "heat_carriers": {"median_free_path_nm": 240, "median_speed_km_per_s": 4.1, "median_lifetime_ps": 50, "percent_of_heat_capacity_that_carries_half_the_heat": 0.64}, "frequency_below_which_heat_is_carried_cm-1": {"50%": 70, "90%": 177}, "percent_of_heat_by_frequency_cm-1": {"0 to 50": 32, "50 to 75": 22, "75 to 100": 16, "100 to 125": 14, "125 to 150": 3, "150 to 175": 2, "175 to 200": 3, "200 to 225": 2, "225 to 250": 2, "over 250": 4}, "percent_of_heat_by_branch": {"1": 42, "2": 22, "3": 24, "4": 2, "5": 2, "6": 1, "7 to 24": 7}, "modes_that_carry_the_most_heat": [{"branch": 1, "at": "q = (1/11, 0, 1/5)", "equivalent_wavevectors": 8, "frequency_cm-1": 37, "speed_km_per_s": 4.1, "lifetime_ps": 540, "percent_of_heat": 9.0}, {"branch": 3, "at": "q = (1/11, 0, 0)", "equivalent_wavevectors": 4, "frequency_cm-1": 44, "speed_km_per_s": 7.4, "lifetime_ps": 250, "percent_of_heat": 7.2}, {"branch": 1, "at": "q = (1/11, 1/11, 0)", "equivalent_wavevectors": 4, "frequency_cm-1": 35, "speed_km_per_s": 4.1, "lifetime_ps": 560, "percent_of_heat": 4.5}, {"branch": 3, "at": "q = (0, 0, 1/5)", "equivalent_wavevectors": 2, "frequency_cm-1": 49, "speed_km_per_s": 7.4, "lifetime_ps": 180, "percent_of_heat": 3.0}, {"branch": 3, "at": "q = (1/11, 0, 1/5)", "equivalent_wavevectors": 8, "frequency_cm-1": 70, "speed_km_per_s": 7.5, "lifetime_ps": 48, "percent_of_heat": 2.6}, {"branch": 3, "at": "q = (1/11, 1/11, 0)", "equivalent_wavevectors": 4, "frequency_cm-1": 67, "speed_km_per_s": 7.6, "lifetime_ps": 75, "percent_of_heat": 2.0}, {"branch": 1, "at": "q = (1/11, 0, 0)", "equivalent_wavevectors": 4, "frequency_cm-1": 31, "speed_km_per_s": 5.2, "lifetime_ps": 120, "percent_of_heat": 1.7}, {"branch": 2, "at": "q = (1/11, 1/11, 1/5)", "equivalent_wavevectors": 8, "frequency_cm-1": 47, "speed_km_per_s": 4.2, "lifetime_ps": 110, "percent_of_heat": 1.6}], "heat_capacity_weighted_anharmonic_linewidth_percent_of_frequency": 0.7, "cubic_forces_at_classical_thermal_displacements_percent_of_harmonic": 20, "four_phonon_percent_of_heat_carrying_phonons_scattering": 10, "tunnelling_percent_of_conductivity": 0}, "structure": {"cell": {"a": 5.152, "c": 10.293}, "sites": [["Be", "2a", 0, 0, 0], ["Be", "2c", 0, 0.5, 0.25], ["Ge", "2b", 0, 0, 0.5], ["Si", "2d", 0, 0.5, 0.75], ["P", "8g", 0.2306, 0.2437, 0.1274]], "relaxed_in": "r²SCAN", "starting_structure": "a calculated one from the Open Quantum Materials Database"}, "ground_state": {"method": "r²SCAN", "program": "dft", "energy_above_hull_meV_per_atom": 0, "magnetic_order": "none"}, "notes_on_the_results": {"notes": ["The conductivity would be 12% higher without four-phonon scattering, and 1% lower in the relaxation-time approximation.", "Our own correction for the longest sound waves, which phono3py's mesh samples poorly, gives 14% of the conductivity.", "By the fitted force constants, the lowest optical mode at Γ is 168 cm⁻¹, moving the atoms mostly perpendicular to c, with 44% of its kinetic energy on P, 35% on Ge and 16% on Si; and the lowest mode of the waves that double the cell, at q = (1/2, 1/2, 0), is 112 cm⁻¹, moving the atoms mostly perpendicular to c, with 61% of its kinetic energy on Ge and 35% on P.", "A separate calculation of its harmonic spectrum, by frozen waves, found no imaginary mode at its own wavevectors.", "The remaining notes are on the crystal's structure and ground state.", "At its size, the gap in r²SCAN is typically 20 to 40% too narrow, by our tests, and can be under half the real one."]}, "run_times": {"this_property": ["Drawing of randomly displaced supercells: 2 s on 4 vCPUs (AMD EPYC).", "r²SCAN single point, 70 runs: from 6 s (40 atoms, 12 k-points) to 13 s (40 atoms, 16 k-points) on 16 vCPUs (AMD EPYC), summing to 10 min.", "r²SCAN single point, 112 runs: from 10 s (24 atoms, 16 k-points) to 54 s (40 atoms, 9 k-points) on 4 vCPUs, summing to 31 min.", "r²SCAN DFPT permittivity and Born charges with their ground state (8 atoms, 128 k-points, 432-point k-mesh for the density and further k-points of its own for the field's response): 26 s on 16 vCPUs (AMD EPYC).", "phono3py and FourPhonon, phonon Boltzmann transport with three-phonon scattering and randomly sampled four-phonon processes, after a fit of force constants to given forces (8 atoms, 1,210 three-phonon q-points): 4.6 min on 16 vCPUs (AMD EPYC).", "Together these used 6.1 vCPU-hours."]}}